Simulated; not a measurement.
{"formula": "Sc3FeSn3", "space_group": "C2/m", "property": "magnetic ground state among collinear orders", "method": {"name": "r²SCAN", "program": "dft", "known_error": "On metals of V to Ni other than oxides and halides in our tests, it told rightly whether a magnet has a net moment or is an antiferromagnet in 82 of 96, made strong magnets' net moments 14% too large on average, and gave moments to 13 of 22 that have no magnetic order. Its competing phases and elements may have used any of our builds. Put on one zero, their energies agreed within 0.13 meV per atom in nine of ten, but about one magnetic run in fifty ended in another state."}, "notes": ["The moments are spins alone, and a site's is that within a sphere whose radius is about 0.4 of its atom's shortest bond.", "A label such as Sc1 counts that element's sites, in the structure's order.", "The values with spin–orbit coupling rest on a further run, with no atom moved and the spins started along c. All the others leave it out.", "r²SCAN puts the magnetic metals Cr, Fe and Co too low in energy beside many of their compounds, so one that has been made can seem unstable, most of all where that element is among its competing phases.", "Plain r²SCAN's moments in the antiferromagnetic metals that we tested were about right where the measured ones are large, but 1 to 2 μB too high where those are about 2 μB or less. Plain r²SCAN also gives moments, small or large, to many metals that have no magnetic order."], "caution": "Some of these results are doubtful; see the notes after them.", "structure": {"cell": {"a": 10.774, "b": 4.285, "c": 14.131, "beta": 108.95}, "sites": [["Sc", "4i", 0.0396, 0, 0.3865], ["Sc", "4i", 0.087, 0, 0.9177], ["Sc", "4i", 0.2379, 0, 0.2248], ["Fe", "4i", 0.2721, 0, 0.595], ["Sn", "4i", 0.3619, 0, 0.4429], ["Sn", "4i", 0.3606, 0, 0.927], ["Sn", "4i", 0.4725, 0, 0.762]], "relaxed_in": "r²SCAN", "starting_structure": "a guess, made by putting other elements into a known structure and scaling its cell"}, "values": {"magnetic_order": "antiferromagnetic", "kind_of_order_is_decided_in_this_method": false, "net_moment_μB_per_formula_unit": 0.0, "site_moments_μB": {"Sc1": [0.17, -0.17], "Sc3": [0.15, -0.15], "Fe": [2.53, -2.53]}, "with_spin_orbit": {"sizes_of_spin_moments_μB": {"Sc": {"from": 0.01, "to": 0.17}, "Fe": 2.53}}, "without_it_on_the_same_k_points": {"sizes_of_spin_moments_μB": {"Sc": {"from": 0.01, "to": 0.17}, "Fe": 2.53}}, "list_of_orders": [{"order": "the ground state's order (spins opposed in all of the Fe–Fe pairs at 3.36 Å, all at 5.56 Å and all at 10.87 Å)", "energy_meV_per_magnetic_atom": -7.4}, {"order": "spins opposed in all of the Fe–Fe pairs at 3.36 Å, all at 5.56 Å and none at 10.87 Å", "energy_meV_per_magnetic_atom": -5.6}, {"order": "spins opposed in half of the Fe–Fe pairs at 3.36 Å, none at 5.56 Å and none at 10.87 Å", "energy_meV_per_magnetic_atom": -3.3}, {"order": "parallel spins", "energy_meV_per_magnetic_atom": 0}]}, "ground_state": {"method": "r²SCAN", "program": "dft", "energy_above_hull_meV_per_atom": 109}, "notes_on_the_results": {"notes": ["By their coarse meshes of k-points, the list's energies can be several meV off.", "The magnetic order is undecided, since the lowest states are too close to rank with confidence. One of them has a net moment of 1.8 μB per formula unit, and the values are for another. Spins are opposed in all of the Fe–Fe pairs at 3.35 Å and in none at 4.28 Å. The spins form alternating (001) layers, 2.5 to 10.8 Å apart.", "This is the lowest state found from 22 collinear starts. The list's distances and energies, per Fe, are from rougher runs with fewer k-points, on one structure close to the final one. With the two compared states relaxed and with the full k-points, this state lies 1.4 meV per Fe below parallel spins. The list leaves out further states, from +4.9 up."]}}